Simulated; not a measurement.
{"formula": "BaSrCuO3", "space_group": "Imm2", "property": "band gap and magnetic moments under pressure", "method": {"name": "r²SCAN, from cells of slightly less and more volume with the shape and atoms relaxed, at 0 K", "program": "dft", "known_error": "In our tests of r²SCAN on nine mostly stiff crystals without moments, the gap's dE/d ln V was on average 1.0 eV from the measured one and its dE/dP 7 meV per GPa, though a soft crystal's error per GPa can be many times that, and those tests say nothing of a magnet's slopes."}, "notes": ["The remaining notes are on the crystal's structure and ground state.", "r²SCAN can choose the wrong magnetic order, or give one to a crystal that really has none."], "caution": "Some of these results are doubtful; see the notes after them.", "structure": {"cell": {"a": 3.665, "b": 4.026, "c": 12.861}, "sites": [["Ba", "2a", 0, 0, 0], ["Sr", "2a", 0, 0, 0.2922], ["Cu", "2a", 0, 0, 0.6478], ["O", "2a", 0, 0, 0.4951], ["O", "2a", 0, 0, 0.7965], ["O", "2b", 0, 0.5, 0.6537]], "relaxed_in": "r²SCAN", "starting_structure": "a calculated one, made by putting other elements into a structure from the Materials Project or the Crystallography Open Database and relaxing it with the learned potential PET-OMat"}, "values": {"gap_slope_with_pressure_meV_per_GPa": 0.6, "gap_slope_with_log_volume_eV": -0.06, "least_direct_gap_slope_with_log_volume_eV": -0.13, "log_moment_slope_with_log_volume": 0.09, "hydrostatic_bulk_modulus_GPa": 97.3}, "ground_state": {"method": "r²SCAN", "program": "dft", "energy_above_hull_meV_per_atom": 27, "band_gap_eV": 1.1, "magnetic_order": "antiferromagnetic"}, "notes_on_the_results": {"notes": ["With 2% less and more volume (steps of 0.02 in ln V), and the shape and atoms relaxed, in the same magnetic order, the pressure changes by +2.04 and −1.86 GPa, which is a bulk modulus of 97.3 GPa. Each 1% of volume changes a by 0.42%, b by 0.30% and c by 0.27%.", "The r²SCAN gap changes by +1 meV when squeezed and by −2 meV when stretched, so dE/d ln V is −0.06 eV and dE/dP is 0.6 meV per GPa.", "The least direct gap changes by +2 meV when squeezed and by −3 meV when stretched, so its dE/d ln V is −0.13 eV and its dE/dP is 1.4 meV per GPa.", "The integral of the spin density's size, which is 0.12 μB per atom, changes by −0.22% when squeezed and by +0.13% when stretched, so d ln m/d ln V is 0.09.", "A slope of under 1 eV in the volume is within the method's error, so even its sign is unsure.", "The remaining notes are on the crystal's structure and ground state.", "Another structure of this formula, one from Alexandria in space group C2/m, lies 20 meV per atom below the crystal.", "Without a U, the gap in r²SCAN of a compound with moments on an open d shell can be several times too narrow."]}, "run_times": {"this_property": ["r²SCAN relaxation in a fixed cell, 7 runs (12 atoms, 200 k-points, spin-polarised): from 18 s (1 step) to 32 s (5 steps) on 16 vCPUs (AMD EPYC), summing to 2.9 min.", "r²SCAN single point with band energies, 3 runs (12 atoms, 200 k-points, bands at 67 k-points, spin-polarised): 22 to 23 s each on 16 vCPUs (AMD EPYC), summing to 68 s.", "Together these used 65 vCPU-minutes."]}}